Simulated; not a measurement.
{"formula": "GaNbO4", "space_group": "C2/m", "property": "band gap", "method": {"name": "HSE06, without phonons or spin–orbit coupling, but for the values that name the coupling", "program": "dft"}, "notes": ["HSE06's band edges were sought on its k-mesh, at points where the ground state's bands lie at or near their edges, and where its own levels pointed to a narrower gap. So a place that symmetry doesn't fix is usually taken from those bands, and is only rough.", "Coordinates of k are in the reciprocal axes of the conventional cell."], "structure": {"cell": {"a": 12.491, "b": 3.795, "c": 6.622, "beta": 107.9}, "sites": [["Ga", "4i", 0.1976, 0, 0.316], ["Nb", "4i", 0.1035, 0, 0.7323], ["O", "4i", 0.0543, 0, 0.3649], ["O", "4i", 0.1379, 0, 0.0162], ["O", "4i", 0.259, 0, 0.6454], ["O", "4i", 0.3622, 0, 0.2979]], "relaxed_in": "r²SCAN", "starting_structure": "a calculated one from the Materials Project"}, "values": {"band_gap_eV": 5.12, "gap_type": "indirect", "valence_top_at": "near k = (0, 0.53, 0)", "conduction_bottom_at": "near k = (0.52, 0, 0.24)", "least_direct_gap_eV": 5.41, "least_direct_gap_at": "near k = (0.99, 0.36, −0.49)", "band_gap_with_spin_orbit_eV": 5.12}, "ground_state": {"method": "r²SCAN", "program": "dft", "energy_above_hull_meV_per_atom": 0, "band_gap_eV": 4.05, "magnetic_order": "none"}, "notes_on_the_results": {"notes": ["Spin–orbit coupling doesn't change the gap in r²SCAN on this structure, and so is taken not to change HSE06's."], "on_the_method": {"known_error": "In our tests on 35 oxides of early transition metals to which it gave over 4 eV, HSE06's gap was always wider than the measured one, mostly an edge of absorption, by 1.0 eV on average."}}, "run_times": {"this_property": ["HSE06 single point with band energies (12 atoms, 36 k-points, bands at 10 k-points): 16 s on 16 vCPUs (AMD EPYC).", "r²SCAN+SOC single point with band energies (12 atoms, 72 k-points, with a search for the band edges over many further k-points): 9 s on 16 vCPUs (AMD EPYC).", "Together these used 6.7 vCPU-minutes.", "Of these, the runs added for a study of the band edges with spin–orbit coupling (methods run: r²SCAN+SOC) used 2.4 vCPU-minutes.", "A calculation may also rest on runs that weren't added for it."]}}